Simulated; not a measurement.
{"formula": "Ba5Sc6O14", "space_group": "Cmc2_1", "property": "electric field gradients and quadrupole couplings", "method": {"name": "r²SCAN", "program": "dft", "known_error": "In our tests on 74 crystals, 83 quadrupole couplings of various elements lay typically 10% from the measured ones, and within 25% four times in five, though small ones can be far off."}, "notes": ["The gradients are for atoms at rest. Vzz is the tensor's principal value of largest size. A coupling is the size of eQVzz/h, for the isotope's tabulated quadrupole moment Q (Stone, IAEA, INDC(NDS)-0833, 2021). A site's number counts its element's sites in the structure's order.", "The remaining notes are on the crystal's structure and ground state.", "The gap in r²SCAN is typically 20 to 30% too narrow, by our tests."], "caution": "Some of these results are doubtful; see the notes after them.", "values": {"sites": {"Ba1": {"Vzz_1e21_V_per_m2": -9.82, "asymmetry": 0.09, "isotope": "137Ba", "quadrupole_coupling_size_MHz": 56.0, "highest_NQR_line_MHz": 28.0}, "Ba2": {"Vzz_1e21_V_per_m2": -11.3, "asymmetry": 0.74, "isotope": "137Ba", "quadrupole_coupling_size_MHz": 64.5, "highest_NQR_line_MHz": 35.0}, "Ba3": {"Vzz_1e21_V_per_m2": -15.7, "asymmetry": 0.96, "isotope": "137Ba", "quadrupole_coupling_size_MHz": 89.7, "highest_NQR_line_MHz": 51.2}, "Sc1": {"Vzz_1e21_V_per_m2": 2.93, "asymmetry": 0.61, "Vzz_axis": "towards a neighbouring O", "isotope": "45Sc", "quadrupole_coupling_size_MHz": 15.6, "highest_NQR_line_MHz": 3.21}, "Sc2": {"Vzz_1e21_V_per_m2": 4.5, "asymmetry": 1.0, "isotope": "45Sc", "quadrupole_coupling_size_MHz": 23.9, "highest_NQR_line_MHz": 4.58}, "Sc3": {"Vzz_1e21_V_per_m2": 3.64, "asymmetry": 0.74, "Vzz_axis": "at 88° to its shortest bond (to O)", "isotope": "45Sc", "quadrupole_coupling_size_MHz": 19.3, "highest_NQR_line_MHz": 3.9}, "Sc4": {"Vzz_1e21_V_per_m2": -2.91, "asymmetry": 0.23, "Vzz_axis": "at 45° to its shortest bond (to O)", "isotope": "45Sc", "quadrupole_coupling_size_MHz": 15.5, "highest_NQR_line_MHz": 3.29}, "O1": {"Vzz_1e21_V_per_m2": -2.37, "asymmetry": 0.92, "isotope": "17O", "quadrupole_coupling_size_MHz": 1.47, "highest_NQR_line_MHz": 0.393}, "O2": {"Vzz_1e21_V_per_m2": -1.76, "asymmetry": 0.15, "isotope": "17O", "quadrupole_coupling_size_MHz": 1.09, "highest_NQR_line_MHz": 0.325}, "O3": {"Vzz_1e21_V_per_m2": -1.03, "asymmetry": 0.22, "isotope": "17O", "quadrupole_coupling_size_MHz": 0.637, "highest_NQR_line_MHz": 0.189}, "O4": {"Vzz_1e21_V_per_m2": -2.18, "asymmetry": 0.07, "isotope": "17O", "quadrupole_coupling_size_MHz": 1.35, "highest_NQR_line_MHz": 0.405}, "O5": {"Vzz_1e21_V_per_m2": 1.91, "asymmetry": 0.9, "isotope": "17O", "quadrupole_coupling_size_MHz": 1.19, "highest_NQR_line_MHz": 0.319}, "O6": {"Vzz_1e21_V_per_m2": 1.14, "asymmetry": 0.45, "isotope": "17O", "quadrupole_coupling_size_MHz": 0.703, "highest_NQR_line_MHz": 0.203}, "O7": {"Vzz_1e21_V_per_m2": -1.92, "asymmetry": 0.95, "isotope": "17O", "quadrupole_coupling_size_MHz": 1.19, "highest_NQR_line_MHz": 0.317}, "O8": {"Vzz_1e21_V_per_m2": 0.53, "asymmetry": 0.63, "isotope": "17O", "quadrupole_coupling_size_MHz": 0.327, "highest_NQR_line_MHz": 0.092}, "O9": {"Vzz_1e21_V_per_m2": -1.82, "asymmetry": 0.16, "isotope": "17O", "quadrupole_coupling_size_MHz": 1.12, "highest_NQR_line_MHz": 0.335}}}, "structure": {"cell": {"a": 12.933, "b": 12.187, "c": 11.664}, "sites": [["Ba", "4a", 0, 0.0198, 0], ["Ba", "8b", 0.1402, 0.3266, 0.0441], ["Ba", "8b", 0.1563, 0.3769, 0.4769], ["Sc", "4a", 0, 0.2021, 0.2934], ["Sc", "4a", 0, 0.487, 0.7674], ["Sc", "8b", 0.1412, 0.1496, 0.7326], ["Sc", "8b", 0.242, 0.0985, 0.2647], ["O", "4a", 0, 0.1326, 0.6734], ["O", "4a", 0, 0.1955, 0.1278], ["O", "4a", 0, 0.3609, 0.3285], ["O", "4a", 0, 0.4976, 0.6005], ["O", "8b", 0.1274, 0.1455, 0.3682], ["O", "8b", 0.1287, 0.4363, 0.8491], ["O", "8b", 0.1566, 0.1467, 0.8989], ["O", "8b", 0.218, 0.2775, 0.6644], ["O", "8b", 0.2214, 0.0269, 0.6597]], "relaxed_in": "r²SCAN", "starting_structure": "a calculated one from the Alexandria database"}, "ground_state": {"method": "r²SCAN", "program": "dft", "energy_above_hull_meV_per_atom": 128, "magnetic_order": "none"}, "notes_on_the_results": {"notes": ["Where the asymmetry is near 1, Vzz's sign and axis say little."]}, "run_times": {"this_property": ["r²SCAN single point with electric field gradients (50 atoms, 54 k-points): 37 s on 16 vCPUs (AMD EPYC)."]}}